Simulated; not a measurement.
{"formula": "AlAs", "crystal": "AlAs", "space_group": "F-43m", "property": "how much a point defect lowers the lattice thermal conductivity", "of": {"defect": "Ge on As's site", "site": "4c (0.25, 0.25, 0.25)", "charge": -1, "unpaired_electrons": 0, "guest's_distance_from_that_site_in_r²SCAN_Å": 0.0, "masses_amu": {"Ge": 72.6, "As": 74.9}, "1e20_per_cm3_as_percent_of_the_atoms": 0.23}, "series": ["Defects on As's site in AlAs, at a charge of −1, as scatterers of heat", "Ge on As's site in AlAs, at each charge, as a scatterer of heat", "Ge on As's site in different crystals, at a charge of −1, as a scatterer of heat"], "method": {"programs": "VASP 6.6.1 for the forces, phono3py 4.13 for three-phonon scattering and the Boltzmann equation, FourPhonon 1.3 for four-phonon scattering, and our own scripts for the sum over the three lowest branches, isotope scattering (by Tamura's formula), relaxations, force constants and T-matrix", "steps": ["The defect's spin and starting structure were taken from a separate search of ours in VASP, among several structures. By that search's energies in r²SCAN, set against HSE06's band edges, this is its stable charge for Fermi levels from 0.63 to 2.09 eV above the valence-band top, in a gap of 2.09 eV.", "It was relaxed in r²SCAN in supercells of 64 and 216 sites, and from r²SCAN's structure in HSE06 and in PBEsol in 64, each at that method's own lattice constants, in a uniform background charge. Since one k-point can distort a defect in the small supercell, r²SCAN relaxed it there with 4 symmetric ones, and the force that one alone then leaves was taken out of the other two methods' relaxations. Its distances and stretching constants are given for the large supercell in r²SCAN, and for the small one in the other two.", "In each of those, force constants were calculated for the guest and its first neighbours, and for any far-moved or spin-bearing atoms and their neighbours, by moves of ±0.02 Å, with symmetry used for equivalent atoms. In r²SCAN's small supercell that was done for the nearest 17 atoms, out to about the second neighbours, and every method takes the outer ones' part from there. HSE06 and PBEsol take the change from the small supercell to the large one from r²SCAN. Further out, to about 11 Å, the change in the force constants comes from the defect's strain and the pure crystal's third-order constants.", "Each phonon's rate of scattering is the T-matrix's, which holds to all orders for one defect in an endless crystal (after Mingo and others, 2010). It's averaged over the defect's orientations, multiplied by the concentration, and added to the phonon's other rates. A rate that is given for a frequency is a weighted mean over the phonons within about 12% of it, each scaled to it as the fourth power (or within about 20% and as the square, for the pure crystal's). So near a sharp resonance it can be far from the rate at that very frequency. Mass and bonds interfere, so their separate parts don't add up to the whole. A resonance here is a frequency at which one scattering channel's phase shift rises through an odd multiple of π/2, where that channel scatters as strongly as it can. It may be sharp or very broad, and is counted only if the shift goes on by at least 0.1π before it falls back. The shifts are found with the crystal's spectrum smoothed over about 0.2% of its highest frequency, so a resonance that needs a sharper feature of that spectrum, such as a flat band's edge, isn't counted. In 200 tests on coarser grids of frequencies and wavevectors, 96% gave the same result within 3%. In the others the lowest resonance moved by up to 60%, or was found on only one grid.", "The pure crystal was relaxed in each method, at 0 K and with no thermal expansion. HSE06's was relaxed in r²SCAN with the hybrid's change in the forces and stress added, as found in a supercell of 64 atoms.", "Its harmonic force constants come from moving each atom by ±0.02 Å, in r²SCAN in a supercell of 216 atoms. HSE06's and PBEsol's are those, plus the method's own difference from r²SCAN in 64 atoms. Each supercell has one k-point, away from Γ, and a cutoff of 420 eV. The dipoles' long-range part has VASP's Born charges in PBEsol, and the electronic permittivity in r²SCAN from our DFT code. It's multiplied by 0.99 in HSE06 and 0.89 in PBEsol, as fitted to their distant force constants.", "Its third- and fourth-order constants were fitted to the forces in small, randomly shaken supercells, in r²SCAN and in PBEsol. HSE06 has no fit of its own. It takes r²SCAN's, with the third order multiplied by 1.01, the ratio of the two methods' cubic forces in one shaken supercell.", "The conductivity is the lattice's alone, with three-phonon, four-phonon and natural isotope scattering, and is a mean over directions unless one is named. Relaxation times were summed over a mesh of 29,791 wavevectors, except in the three lowest branches, which our own script summed over 6,000 distinct ones that crowd towards Γ. There the three- and four-phonon rates are interpolated, with the three-phonon ones near Γ calculated on meshes two and four times as fine. For longer waves than were calculated, both are taken to fall as the square of the frequency. What the full solution of the Boltzmann equation adds to the relaxation times' result was taken from a mesh of 9,261 wavevectors, and the tunnelling between branches was added."], "known_error": "This method missed our pass mark against measurements at 300 K. For 11 impurities that give few free carriers, r²SCAN's added thermal resistivity is typically off by a factor of 1.6, either way, where the mark was 1.5. The worst three are off by 2.5 to 3, and the conductivity itself typically by 22%. Of 21 pairs of their samples that differ clearly, 15 are in the right order. A twelfth impurity gave no result. It's much worse for dopants that give free carriers. For five in Si, 3C-SiC and GaN, the measured added resistivity is typically four times r²SCAN's, and can be far more, probably because the carriers' own scattering is left out. So these values aren't those of a crystal with that many free carriers. The change in the force constants is cut off beyond the nearest atoms, in every method alike. Against r²SCAN's own forces for a frozen sound wave, on ten dopants, that put the bonds' part of the scattering off by about 10% in the middle of the acoustic band, and by a typical factor of 1.5 (2.7 at worst) at the lowest frequencies tested, either way. Against published calculations of 12 defects, r²SCAN's added resistivity is within 40% for nine. For three shallow dopants it's about two to four times smaller than theirs, which we haven't explained."}, "results": {"r²SCAN": {"mean_conductivity_at_300_K_without_free_carriers_W_per_m_K": {"pure": 99.9, "1e17 per cm³": 99.9, "1e18 per cm³": 99.7, "1e19 per cm³": 97.5, "1e20 per cm³": 82.7, "1e21 per cm³": 48.1}, "defects_per_cm3_that_lower_it_by": {"a tenth": 4.8e+19, "half": 8.8e+20}, "with_1e20_defects_per_cm3": {"fall_at_300_K_percent": 17, "added_thermal_resistivity_at_300_K_m_K_per_kW": 2.1, "conductivity_at_300_K_with_part_of_the_scattering_W_per_m_K": {"the change of mass alone": 99.6, "the change of the bonds alone": 81.1}, "other_conductivities_W_per_m_K": {"at 200 K": {"pure": 173, "with_defects": 130}, "at 400 K": {"pure": 68.4, "with_defects": 59.7}, "at 600 K": {"pure": 39.9, "with_defects": 36.9}, "with boundaries that limit free paths to 20 nm, at 300 K": {"pure": 9.52, "with_defects": 8.8}, "with boundaries that limit free paths to 100 nm, at 300 K": {"pure": 27.6, "with_defects": 23.9}, "with boundaries that limit free paths to 1000 nm, at 300 K": {"pure": 68.7, "with_defects": 56.2}}, "below_which_half_of_the_heat_is_carried_by_relaxation_times_at_300_K": {"frequency_THz": {"pure": 2.5}, "free_path_nm": {"pure": 350}}, "mean_scattering_rates_of_phonons_at_300_K_per_ns": {"0.5 THz": {"by_the_defects": 0.0014, "by_their_mass_alone": 1.5e-05, "by_their_bonds_alone": 0.0014, "in_the_pure_crystal": 1.0}, "1 THz": {"by_the_defects": 0.024, "by_their_mass_alone": 0.00026, "by_their_bonds_alone": 0.025, "in_the_pure_crystal": 3.3}, "1.5 THz": {"by_the_defects": 0.13, "by_their_mass_alone": 0.0016, "by_their_bonds_alone": 0.14, "in_the_pure_crystal": 4.8}, "2 THz": {"by_the_defects": 0.61, "by_their_mass_alone": 0.0075, "by_their_bonds_alone": 0.7, "in_the_pure_crystal": 7.1}, "3 THz": {"by_the_defects": 15, "by_their_mass_alone": 0.081, "by_their_bonds_alone": 17, "in_the_pure_crystal": 18}, "4 THz": {"by_the_defects": 12, "by_their_mass_alone": 0.094, "by_their_bonds_alone": 13, "in_the_pure_crystal": 54}}}, "lowest_resonance": "none up to 4.5 THz, below which over 90% of the pure crystal's heat is carried", "the_guest's_neighbours": [{"to": "4 Al", "distance_Å": 2.41, "stretching_constant_eV_per_Å2": 7.4}], "As's_neighbours_in_the_pure_crystal": [{"to": "4 Al", "distance_Å": 2.46, "stretching_constant_eV_per_Å2": 5.8}], "principal_stiffnesses_against_moving_that_atom_alone_eV_per_Å2": {"Ge": [12.0, 12.0, 12.0], "As in the pure crystal": [11.1, 11.1, 11.1]}}, "HSE06": {"mean_conductivity_at_300_K_without_free_carriers_W_per_m_K": {"pure": 99.6, "1e17 per cm³": 99.6, "1e18 per cm³": 99.3, "1e19 per cm³": 97.1, "1e20 per cm³": 82.3, "1e21 per cm³": 47.7}, "defects_per_cm3_that_lower_it_by": {"a tenth": 4.8e+19, "half": 8.7e+20}, "with_1e20_defects_per_cm3": {"fall_at_300_K_percent": 17, "added_thermal_resistivity_at_300_K_m_K_per_kW": 2.1, "conductivity_at_300_K_with_part_of_the_scattering_W_per_m_K": {"the change of mass alone": 99.3, "the change of the bonds alone": 80.8}, "other_conductivities_W_per_m_K": {"at 200 K": {"pure": 173, "with_defects": 130}, "at 400 K": {"pure": 68.3, "with_defects": 59.5}, "at 600 K": {"pure": 40.2, "with_defects": 37.0}, "with boundaries that limit free paths to 20 nm, at 300 K": {"pure": 9.58, "with_defects": 8.8}, "with boundaries that limit free paths to 100 nm, at 300 K": {"pure": 27.6, "with_defects": 23.7}, "with boundaries that limit free paths to 1000 nm, at 300 K": {"pure": 68.2, "with_defects": 55.5}}, "below_which_half_of_the_heat_is_carried_by_relaxation_times_at_300_K": {"frequency_THz": {"pure": 2.5}, "free_path_nm": {"pure": 360}}, "mean_scattering_rates_of_phonons_at_300_K_per_ns": {"0.5 THz": {"by_the_defects": 0.0014, "by_their_mass_alone": 1.5e-05, "by_their_bonds_alone": 0.0014, "in_the_pure_crystal": 1.1}, "1 THz": {"by_the_defects": 0.025, "by_their_mass_alone": 0.00027, "by_their_bonds_alone": 0.025, "in_the_pure_crystal": 3.3}, "1.5 THz": {"by_the_defects": 0.14, "by_their_mass_alone": 0.0017, "by_their_bonds_alone": 0.15, "in_the_pure_crystal": 4.5}, "2 THz": {"by_the_defects": 0.69, "by_their_mass_alone": 0.0077, "by_their_bonds_alone": 0.79, "in_the_pure_crystal": 7.2}, "3 THz": {"by_the_defects": 18, "by_their_mass_alone": 0.084, "by_their_bonds_alone": 20, "in_the_pure_crystal": 19}, "4 THz": {"by_the_defects": 13, "by_their_mass_alone": 0.093, "by_their_bonds_alone": 14, "in_the_pure_crystal": 46}}}, "lowest_resonance": "none up to 4.5 THz, below which over 90% of the pure crystal's heat is carried", "the_guest's_neighbours": [{"to": "4 Al", "distance_Å": 2.42, "stretching_constant_eV_per_Å2": 7.5}], "As's_neighbours_in_the_pure_crystal": [{"to": "4 Al", "distance_Å": 2.46, "stretching_constant_eV_per_Å2": 5.9}], "principal_stiffnesses_against_moving_that_atom_alone_eV_per_Å2": {"Ge": [12.1, 12.1, 12.1], "As in the pure crystal": [11.3, 11.3, 11.3]}}, "PBEsol": {"mean_conductivity_at_300_K_without_free_carriers_W_per_m_K": {"pure": 70.6, "1e17 per cm³": 70.6, "1e18 per cm³": 70.5, "1e19 per cm³": 69.2, "1e20 per cm³": 60.4, "1e21 per cm³": 36.8}, "defects_per_cm3_that_lower_it_by": {"a tenth": 6.1e+19, "half": "over 1e21"}, "with_1e20_defects_per_cm3": {"fall_at_300_K_percent": 14, "added_thermal_resistivity_at_300_K_m_K_per_kW": 2.4, "conductivity_at_300_K_with_part_of_the_scattering_W_per_m_K": {"the change of mass alone": 70.5, "the change of the bonds alone": 59.7}, "other_conductivities_W_per_m_K": {"at 200 K": {"pure": 122, "with_defects": 96.5}, "at 400 K": {"pure": 48.3, "with_defects": 43.2}, "at 600 K": {"pure": 28.2, "with_defects": 26.4}, "with boundaries that limit free paths to 20 nm, at 300 K": {"pure": 8.2, "with_defects": 7.46}, "with boundaries that limit free paths to 100 nm, at 300 K": {"pure": 21.5, "with_defects": 18.3}, "with boundaries that limit free paths to 1000 nm, at 300 K": {"pure": 47.8, "with_defects": 39.9}}, "below_which_half_of_the_heat_is_carried_by_relaxation_times_at_300_K": {"frequency_THz": {"pure": 2.1}, "free_path_nm": {"pure": 310}}, "mean_scattering_rates_of_phonons_at_300_K_per_ns": {"0.5 THz": {"by_the_defects": 0.0027, "by_their_mass_alone": 1.9e-05, "by_their_bonds_alone": 0.0027, "in_the_pure_crystal": 1.4}, "1 THz": {"by_the_defects": 0.049, "by_their_mass_alone": 0.00035, "by_their_bonds_alone": 0.049, "in_the_pure_crystal": 3.4}, "1.5 THz": {"by_the_defects": 0.29, "by_their_mass_alone": 0.0023, "by_their_bonds_alone": 0.31, "in_the_pure_crystal": 5.1}, "2 THz": {"by_the_defects": 3.7, "by_their_mass_alone": 0.014, "by_their_bonds_alone": 4.4, "in_the_pure_crystal": 14}, "3 THz": {"by_the_defects": 22, "by_their_mass_alone": 0.093, "by_their_bonds_alone": 23, "in_the_pure_crystal": 35}, "4 THz": {"by_the_defects": 19, "by_their_mass_alone": 0.1, "by_their_bonds_alone": 20, "in_the_pure_crystal": 43}}}, "lowest_resonance": "none up to 4.4 THz, below which over 90% of the pure crystal's heat is carried", "the_guest's_neighbours": [{"to": "4 Al", "distance_Å": 2.42, "stretching_constant_eV_per_Å2": 7.2}], "As's_neighbours_in_the_pure_crystal": [{"to": "4 Al", "distance_Å": 2.46, "stretching_constant_eV_per_Å2": 5.8}], "principal_stiffnesses_against_moving_that_atom_alone_eV_per_Å2": {"Ge": [11.2, 11.2, 11.2], "As in the pure crystal": [10.4, 10.4, 10.4]}}}, "agreement": "At 300 K, 1e20 of these defects per cm³ lower the mean conductivity by 17% in r²SCAN, 17% in HSE06 and 14% in PBEsol. So the methods agree closely on the added resistivity, whose largest value is 1.15 times the smallest. Beside that of the As that it replaces, the guest's mean stiffness is 9% higher in r²SCAN, 8% higher in HSE06 and 8% higher in PBEsol. In every method the change of the bonds alone scatters more than that of mass. None of them has a resonance in the range that was searched.", "structure": {"host": {"cell_in_Å": {"r²SCAN": {"a": 5.677}, "HSE06": {"a": 5.676}, "PBEsol": {"a": 5.682}}, "sites_in_r²SCAN": [["Al", "4a", 0.0, 0.0, 0.0], ["As", "4c", 0.25, 0.25, 0.25]], "starting_structure": "a measured one from the Crystallography Open Database"}, "the_guest's_place_in_r²SCAN_as_fractions_of_the_cell": [0.25, 0.25, 0.25], "nearby_atoms_in_r²SCAN_in_Å_from_the_guest_with_x_along_a_and_y_in_the_plane_of_a_and_b": [["Ge", 0.0, 0.0, 0.0], ["Al", -1.39, -1.39, -1.4], ["Al", 1.4, -1.39, 1.39], ["Al", -1.39, 1.4, 1.39], ["Al", 1.39, 1.39, -1.39], ["As", -2.85, -2.85, -0.01], ["As", 0.01, -2.85, 2.85], ["As", -2.85, 0.01, 2.85], ["As", 2.85, 2.85, -0.01], ["As", -2.85, -0.01, -2.85], ["As", 0.01, 2.85, -2.85], ["As", 2.85, -0.01, 2.85], ["As", 2.85, -2.85, 0.01], ["As", -0.01, -2.85, -2.85], ["As", 2.85, 0.01, -2.85], ["As", -2.85, 2.85, 0.01], ["As", -0.01, 2.85, 2.85]]}, "notes": {"on all the methods": ["These values are for this defect alone, spread at random, with no clusters or precipitates. The higher concentrations may be far more than the crystal can dissolve.", "A charged defect comes with free carriers or with other defects that balance its charge, and their own scattering is left out, as is any heat that carriers conduct. For a shallow dopant, the free carriers can scatter more than the dopant does.", "The charge's pull on the ions is included only within the supercell. In 16 tests in r²SCAN, carrying it on to 11 Å by Coulomb's law typically raised the added resistivity by about 10% (from −4 to +21%), so it's probably a little low here, unless other charges screen that pull. The rates at the lowest frequencies typically rose by half, and at most nearly threefold, while some others fell. In 56 more tests it moved the lowest resonance by over 10% in about a tenth, and at most by a factor of two.", "Spin–orbit coupling is left out.", "In r²SCAN, the added resistivity at 1e20 per cm³ changes by 0.58% without the finest mesh of wavevectors, by relaxation times, and by 21% if the second neighbours' own force constants come from the strain alone. So the change in the bonds reaches far, and some of it probably lies beyond the atoms that were moved.", "The pure crystal's own force constants and scattering rates were calculated once beforehand, in 100 core-hours, which the runs below leave out.", "VASP prints its BRMIX warning once in a charged cell's first, rough run, since that starts from neutral atoms' density. That one is harmless."]}, "run_times": ["r²SCAN relaxation in VASP, 2 runs (64 to 216 atoms): 266 to 454 s each on 32 vCPUs (AMD EPYC).", "r²SCAN relaxation in VASP (64 atoms): 55 s on 16 vCPUs (AMD EPYC).", "r²SCAN force constants in VASP (64 atoms): 662 s on 16 vCPUs (AMD EPYC).", "the change in the force constants, and the supercell's stability, 4 runs: 1 to 2 s each on 4 vCPUs (AMD EPYC, Intel Xeon).", "r²SCAN force constants in VASP, 2 runs (216 atoms): 1,043 to 1,854 s each on 32 vCPUs (AMD EPYC, Intel Xeon).", "the T-matrix, and the Boltzmann equation in phono3py, 3 runs: 355 to 452 s each on 16 vCPUs (AMD EPYC).", "the scattering's phase shifts, for any resonances, 3 runs: 89 to 109 s each on 16 vCPUs (Intel Xeon).", "HSE06 relaxation in VASP (64 atoms): 210 s on 16 vCPUs (AMD EPYC).", "HSE06 force constants in VASP (64 atoms): 1,067 s on 16 vCPUs (Intel Xeon).", "PBEsol relaxation in VASP (64 atoms): 37 s on 16 vCPUs (Intel Xeon).", "PBEsol force constants in VASP (64 atoms): 175 s on 16 vCPUs (Intel Xeon)."]}